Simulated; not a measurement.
{"formula": "Y5PtAg4", "space_group": "P4/mmm", "property": "electric field gradients and quadrupole couplings", "method": {"name": "r²SCAN", "program": "dft", "known_error": "These runs use's own PAW data, which differ from the ground state's."}, "notes": ["The gradients are for atoms at rest. Vzz is the tensor's principal value of largest size. A site's number counts its element's sites in the structure's order.", "Spin–orbit coupling is left out, which can move the gradients at and beside Pt. In our tests it moved some heavy elements' by next to nothing, and Bi's in Bi₂Se₃ by over half.", "We haven't compared a gradient at Pt with measurement, so the known error doesn't cover it."], "structure": {"cell": {"a": 3.58, "c": 18.147}, "sites": [["Y", "1a", 0, 0, 0], ["Y", "2g", 0, 0, 0.2033], ["Y", "2g", 0, 0, 0.4084], ["Pt", "1d", 0.5, 0.5, 0.5], ["Ag", "2h", 0.5, 0.5, 0.1013], ["Ag", "2h", 0.5, 0.5, 0.3037]], "relaxed_in": "r²SCAN", "starting_structure": "a calculated one from the Alexandria database"}, "values": {"sites": {"Y1": {"Vzz_1e21_V_per_m2": -0.36, "asymmetry": 0.0}, "Y2": {"Vzz_1e21_V_per_m2": -0.97, "asymmetry": 0.0}, "Y3": {"Vzz_1e21_V_per_m2": 1.04, "asymmetry": 0.0}, "Pt": {"Vzz_1e21_V_per_m2": -3.69, "asymmetry": 0.0, "Vzz_axis": "along c"}, "Ag1": {"Vzz_1e21_V_per_m2": null}, "Ag2": {"Vzz_1e21_V_per_m2": 0.57, "asymmetry": 0.0}}}, "ground_state": {"method": "r²SCAN", "program": "dft", "energy_above_hull_meV_per_atom": 15, "magnetic_order": "none"}, "notes_on_the_results": {"notes": ["In 10²¹ V/m², Vzz comes out as −0.37 (asymmetry 0.00) at Ag1. That isn't given as a value, since it changes much with the k-points.", "By Löwdin's projections in the DFT code, Pt's d orbitals hold 9.05 electrons, and dxy + dx²−y² − (dxz + dyz)/2 − dz² is +0.01, with z along the axis of Vzz. These counts move charge from anions to cations, so they compare only between sites with like neighbours, and to about 0.03 electron. A positive imbalance makes Vzz more positive, but uneven p orbitals, which aren't counted, often outweigh it.", "The gradient at Pt is what is left of large parts that cancel.", "At Y1, Y2, Y3 and Ag2, a coarser mesh of k-points may change the gradient by up to a quarter, or by 0.04 × 10²¹ V/m² where it is small."]}, "run_times": {"this_property": ["r²SCAN single point with electric field gradients (10 atoms, 1,734 k-points): 81 s on 4 vCPUs (Intel Xeon).", "r²SCAN single point with electric field gradients on a coarser k-mesh as a check (10 atoms, 800 k-points): 1.9 min on 4 vCPUs (Intel Xeon).", "r²SCAN single point (10 atoms, 392 k-points): 32 s on 4 vCPUs (AMD EPYC).", "Together these used 15 vCPU-minutes."]}}